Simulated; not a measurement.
{"formula": "Y2CoGeO6", "space_group": "P2_1/c", "property": "phonon spectrum", "method": {"name": "harmonic phonons by finite displacements in r²SCAN+U", "program": "The DFT code for the forces and phonopy 4.13 for the interpolation, with our own scripts for the force constants and sums", "known_error": "In our tests of r²SCAN on magnetic insulators, mostly with a U, the highest optical frequency at Γ, without any longitudinal shift, was typically 1% from the measured one and at worst 35% (17 crystals), and the entropy, which lacks the spins' part, up to 22% too low (4)."}, "notes": ["The force constants are from frozen waves at 8 distinct wavevectors, on a superlattice that is at least 10 Å across.", "Its magnetic state has less symmetry than its space group, as has any distortion that comes with it, which can split modes, and where it makes two kinds of one named point, the softer is listed.", "The LO–TO splitting is from Born charges and ε∞ found by perturbation theory with PBEsol+U, on the crystal as relaxed in PBEsol+U, with a U of 3.32 eV on Co, so the longitudinal modes and the highest frequency are less sure than the rest.", "The sums over the modes are given whether or not the crystal survives to each temperature, and leave out anharmonicity, thermal expansion and the spins' part.", "An instability between the calculated wavevectors could be missed, as could a weak one to a uniform strain.", "The Debye temperature is that of a Debye spectrum with the same mean frequency, and can lie far from the usual one, which rests on the sound waves.", "The dispersion's lines are in the reciprocal axes of the conventional cell, and run from Γ up to the wave that doubles the primitive cell. A point with * is interpolated, which is least sure for the lowest branches, and can make a real mode imaginary. At ζ = 0 the longitudinal modes have their shift for that direction. The moments make some equivalent directions unlike. Each line is only one of those, and its indices don't say which.", "Wavevectors q are in the reciprocal axes of the conventional cell.", "The remaining notes are on the crystal's structure and ground state.", "In our tests on oxides, the gap in r²SCAN with a U missed measured ones by 0.5 eV on average, and was about as often too wide as too narrow.", "r²SCAN+U can choose the wrong magnetic order, or give one to a crystal that really has none."], "values": {"has_imaginary_modes": false, "highest_frequency_cm-1": 682, "optical_frequencies_at_gamma_cm-1": [105, 139, 140, 145, 152, 163, 169, 170, 180, 183, 184, 190, 198, 216, 218, 244, 251, 254, 254, 264, 274, 280, 281, 303, 304, 313, 329, 332, 352, 364, 365, 374, 384, 396, 397, 412, 414, 426, 427, 433, 437, 468, 493, 509, 517, 517, 540, 557, 561, 573, 574, 590, 591, 596, 619, 669, 678], "frequencies_at_zone_boundary_cm-1": {"q = (0, 0, 1/2)": [78, 78, 91, 91, 123, 123, 150, 150, 157, 157, 177, 177, 184, 184, 194, 194, 225, 225, 247, 247, 250, 250, 272, 272, 289, 289, 298, 298, 326, 326, 344, 344, 366, 367, 374, 374, 410, 411, 419, 419, 424, 424, 482, 482, 496, 496, 508, 508, 538, 538, 546, 546, 574, 574, 589, 589, 653, 653, 677, 677], "q = (0, 1/2, 0)": [94, 94, 109, 109, 135, 135, 146, 146, 162, 162, 167, 167, 168, 168, 208, 208, 224, 224, 239, 239, 245, 246, 246, 246, 284, 284, 311, 311, 319, 319, 334, 334, 376, 376, 385, 385, 401, 401, 428, 428, 454, 454, 466, 466, 495, 496, 504, 504, 548, 548, 552, 552, 583, 583, 588, 588, 653, 653, 675, 675], "q = (0, 1/2, 1/2)": [95, 95, 101, 101, 115, 115, 134, 134, 159, 159, 164, 164, 217, 217, 220, 220, 231, 231, 238, 238, 248, 249, 251, 251, 256, 256, 311, 311, 313, 313, 341, 341, 363, 364, 392, 392, 406, 406, 433, 433, 442, 442, 471, 472, 501, 501, 518, 518, 535, 535, 550, 550, 559, 559, 581, 581, 666, 666, 679, 679], "q = (1/2, 1/2, 1/2)": [99, 99, 113, 113, 124, 124, 140, 140, 148, 148, 163, 163, 192, 192, 196, 196, 203, 203, 234, 234, 243, 243, 259, 259, 284, 284, 297, 297, 323, 323, 347, 347, 382, 382, 408, 408, 420, 420, 436, 436, 437, 438, 452, 452, 455, 455, 530, 530, 554, 554, 570, 570, 584, 584, 598, 598, 622, 622, 673, 673], "q = (1/2, 0, 1/2)": [101, 101, 105, 105, 116, 116, 137, 137, 155, 155, 171, 171, 189, 189, 205, 205, 221, 221, 240, 240, 256, 256, 260, 260, 274, 274, 301, 302, 320, 320, 354, 354, 366, 366, 383, 383, 406, 406, 412, 412, 450, 450, 463, 463, 471, 471, 491, 492, 539, 539, 576, 576, 579, 579, 594, 594, 650, 650, 679, 679], "q = (1/2, 1/2, 0)": [104, 104, 114, 114, 120, 120, 129, 130, 159, 159, 161, 161, 184, 184, 192, 192, 223, 223, 241, 241, 250, 250, 258, 258, 277, 278, 289, 289, 325, 325, 361, 362, 374, 374, 391, 391, 419, 419, 426, 426, 447, 447, 453, 453, 480, 480, 527, 527, 548, 548, 564, 564, 571, 571, 581, 581, 643, 643, 677, 677], "q = (1/2, 0, 0)": [104, 108, 110, 111, 126, 129, 130, 134, 142, 144, 147, 162, 204, 218, 219, 219, 227, 228, 232, 236, 242, 243, 253, 260, 261, 280, 290, 308, 315, 329, 346, 349, 360, 362, 377, 393, 411, 417, 417, 425, 436, 442, 455, 458, 482, 483, 501, 518, 521, 542, 554, 560, 560, 582, 590, 600, 654, 665, 680, 682]}, "dispersion_cm-1": {"(ζ, 0, 0)": {"ζ = 0": [0, 0, 0, 105, 139, 140, 145, 153, 163, 169, 170, 180, 183, 186, 190, 211, 216, 218, 244, 252, 254, 264, 274, 278, 281, 289, 303, 304, 313, 329, 343, 352, 364, 365, 377, 387, 396, 412, 414, 415, 427, 433, 437, 468, 492, 493, 517, 517, 540, 557, 561, 569, 574, 574, 591, 593, 619, 655, 669, 678], "ζ = 1/4*": [69, 70, 113, 121, 127, 129, 134, 141, 147, 154, 164, 180, 181, 196, 196, 200, 205, 227, 236, 246, 249, 256, 268, 281, 282, 283, 295, 310, 319, 321, 351, 357, 357, 366, 366, 394, 401, 411, 419, 420, 435, 445, 455, 460, 468, 485, 496, 524, 529, 555, 569, 571, 572, 573, 583, 590, 641, 660, 676, 679], "ζ = 1/2": [104, 108, 110, 111, 126, 129, 130, 134, 142, 144, 147, 162, 204, 218, 219, 219, 227, 228, 232, 236, 242, 243, 253, 260, 261, 280, 290, 308, 315, 329, 346, 349, 360, 362, 377, 393, 411, 417, 417, 425, 436, 442, 455, 458, 482, 483, 501, 518, 521, 542, 554, 560, 560, 582, 590, 600, 654, 665, 680, 682]}, "(0, ζ, 0)": {"ζ = 0": [0, 0, 0, 105, 140, 141, 145, 152, 163, 169, 170, 180, 183, 184, 190, 198, 216, 218, 251, 253, 254, 256, 264, 274, 280, 299, 303, 304, 313, 329, 332, 352, 365, 374, 384, 395, 397, 412, 414, 426, 427, 433, 437, 441, 493, 509, 517, 517, 532, 547, 557, 573, 573, 590, 591, 596, 619, 660, 669, 678], "ζ = 1/4*": [52, 63, 99, 108, 130, 138, 145, 151, 156, 159, 168, 176, 178, 191, 198, 205, 206, 211, 243, 247, 247, 260, 261, 265, 286, 286, 306, 308, 315, 326, 331, 346, 370, 375, 379, 391, 403, 406, 413, 439, 441, 446, 449, 451, 489, 490, 511, 521, 538, 547, 552, 577, 578, 581, 589, 590, 634, 660, 672, 677], "ζ = 1/2": [94, 94, 109, 109, 135, 135, 146, 146, 162, 162, 167, 167, 168, 168, 208, 208, 224, 224, 239, 239, 245, 246, 246, 246, 284, 284, 311, 311, 319, 319, 334, 334, 376, 376, 385, 385, 401, 401, 428, 428, 454, 454, 466, 466, 495, 496, 504, 504, 548, 548, 552, 552, 583, 583, 588, 588, 653, 653, 675, 675]}, "(0, 0, ζ)": {"ζ = 0": [0, 0, 0, 105, 139, 140, 145, 152, 164, 169, 170, 180, 183, 190, 198, 209, 216, 218, 244, 252, 254, 264, 273, 274, 281, 296, 303, 304, 313, 329, 332, 352, 364, 365, 379, 384, 396, 412, 414, 425, 427, 433, 437, 468, 493, 506, 517, 517, 533, 540, 557, 561, 574, 574, 591, 596, 619, 657, 669, 678], "ζ = 1/4*": [41, 48, 73, 103, 127, 130, 140, 155, 160, 168, 174, 178, 184, 194, 195, 200, 219, 223, 242, 247, 253, 264, 264, 277, 284, 294, 300, 302, 317, 330, 334, 352, 365, 369, 374, 378, 401, 414, 415, 422, 425, 432, 453, 473, 492, 504, 514, 524, 536, 539, 545, 552, 572, 574, 589, 593, 636, 657, 673, 678], "ζ = 1/2": [78, 78, 91, 91, 123, 123, 150, 150, 157, 157, 177, 177, 184, 184, 194, 194, 225, 225, 247, 247, 250, 250, 272, 272, 289, 289, 298, 298, 326, 326, 344, 344, 366, 367, 374, 374, 410, 411, 419, 419, 424, 424, 482, 482, 496, 496, 508, 508, 538, 538, 546, 546, 574, 574, 589, 589, 653, 653, 677, 677]}}, "density_of_states": {"bin_width_cm-1": 40, "percent_of_modes": [0, 1, 6, 9, 8, 7, 9, 6, 6, 7, 8, 6, 4, 6, 9, 1, 6, 0]}, "mean_frequency_cm-1": 349, "mean_frequency_by_element_cm-1": {"Y": 185, "Co": 218, "Ge": 284, "O": 437}, "debye_temperature_of_the_mean_frequency_K": 670, "widest_gap_cm-1": 19, "branch_groups": [{"branches": 56, "range_cm-1": [0, 600], "kinetic_energy_percent": {"O": 58, "Y": 21, "Co": 11, "Ge": 10}}, {"branches": 4, "range_cm-1": [619, 682], "kinetic_energy_percent": {"O": 93}}], "zero_point_energy_meV_per_atom": 64.9, "vibrational_free_energy_meV_per_atom": {"50 K": 65, "100 K": 64, "200 K": 56, "298 K": 40, "600 K": -44, "1000 K": -211}, "vibrational_entropy_J_per_K_mol_atoms": {"50 K": 0.8, "100 K": 3.9, "200 K": 11.7, "298 K": 18.6, "600 K": 33.8, "1000 K": 46.0}, "isochoric_heat_capacity_J_per_K_mol_atoms": {"50 K": 2.2, "100 K": 7.3, "200 K": 15.3, "298 K": 19.3, "600 K": 23.3, "1000 K": 24.3}, "isochoric_specific_heat_at_298_K_J_per_g_K": 0.477, "mean_on_site_force_constant_N_per_m": {"Y": 226, "Co": 186, "Ge": 417, "O": 199}, "rms_displacement_along_one_axis_at_298_K_Å": {"Y": 0.066, "Co": 0.066, "Ge": 0.056, "O": 0.074}, "rms_displacement_along_one_axis_at_0_K_Å": {"Y": 0.035, "Co": 0.039, "Ge": 0.033, "O": 0.054}, "rms_displacement_by_axis_at_298_K_Å": {"Y": {"a": 0.067, "b": 0.061, "c": 0.069}, "Co": {"a": 0.065, "b": 0.067, "c": 0.063}, "Ge": {"a": 0.056, "b": 0.056, "c": 0.056}, "O": {"a": 0.074, "b": 0.072, "c": 0.075}}}, "structure": {"cell": {"a": 5.263, "b": 5.591, "c": 9.149, "beta": 124.62}, "sites": [["Y", "4e", 0.2293, 0.0707, 0.7493], ["Co", "2a", 0, 0, 0], ["Ge", "2d", 0.5, 0, 0.5], ["O", "4e", 0.1544, 0.1821, 0.4481], ["O", "4e", 0.2627, 0.7108, 0.4397], ["O", "4e", 0.3731, 0.0396, 0.2621]], "relaxed_in": "r²SCAN+U (U = 2.3 eV on Co)", "starting_structure": "a calculated one from the Alexandria database"}, "ground_state": {"method": "r²SCAN+U", "program": "dft", "energy_above_hull_meV_per_atom": 0, "magnetic_order": "antiferromagnetic"}, "notes_on_the_results": {"notes": ["The optical frequencies at Γ are without the shift of the longitudinal modes, which takes none above the highest.", "The zone's boundary is listed only where a wave doubles the cell. The softest mode there has 48% of its kinetic energy on Y, 22% on O, 17% on Ge and 13% on Co, and moves the atoms mostly along a.", "The forces are those of its calculated antiferromagnetic order at 0 K."]}, "run_times": {"this_property": ["r²SCAN+U single point, 289 runs (spin-polarised): from 67 s (40 atoms, 48 k-points) to 11 min (80 atoms, 24 k-points) on 16 vCPUs, summing to 19 h.", "PBEsol+U single point, 3 runs (40 atoms, spin-polarised): from 23 s (24 k-points) to 80 s (90 k-points) on 16 vCPUs (Intel Xeon), summing to 2.4 min.", "PBEsol+U search for the lowest filling of the orbitals (40 atoms, 8 k-points, spin-polarised, light settings): 6.3 min on 4 vCPUs (Intel Xeon).", "PBEsol+U relaxation (40 atoms, 24 k-points, spin-polarised, 6 steps): 71 s on 16 vCPUs (Intel Xeon).", "PBEsol+U single point with band energies, 2 runs (40 atoms, 90 k-points, spin-polarised): 88 s (bands at 14 k-points) and 2.1 min (bands at 68 k-points) on 16 vCPUs (Intel Xeon).", "PBEsol+U DFPT permittivity and Born charges with their ground state (40 atoms, 36 k-points, further k-points of its own for the field's response, spin-polarised): 18 min on 16 vCPUs (Intel Xeon).", "phonopy, phonon spectrum and thermal properties from given force constants (20 atoms): 10 s on 4 vCPUs (AMD EPYC).", "phonopy, phonon density of states from given force constants (20 atoms): 4 s on 4 vCPUs (AMD EPYC).", "phonopy, phonon dispersion from given force constants (20 atoms): 1 s on 4 vCPUs (AMD EPYC).", "Together these used 310 vCPU-hours."]}}